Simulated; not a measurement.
{"formula": "BaSrInSbO6", "space_group": "F-43m", "property": "refractive index and optical absorption", "method": {"name": "r²SCAN by independent particles, moved to HSE06's gap, without excitons, local fields, phonons or spin–orbit coupling", "program": "dft", "known_error": "In our tests on 54 crystals with direct gaps over 1.2 eV, it missed the refractive index measured below the gap by 3% on average, while Abbe numbers were about a quarter too high, and absorption near the edge was often only half the measured."}, "notes": ["If p, d or f levels of Sb form a band edge, spin–orbit coupling mixes them, which can brighten a weak or forbidden transition, though not one that parity forbids.", "The onsets share the error of HSE06's gap. In our tests on 31 oxides and halides of Zn, Cd, Ga, In, Ge, Sn or Sb, HSE06's gap was nearly always narrower than the measured one, by 0.55 eV on average.", "The remaining notes are on the crystal's structure and ground state.", "The gap of an oxide of Zn, Cd, In or tetravalent Sn in r²SCAN is often half the real one."], "values": {"refractive_index_at_long_wavelengths": 1.94, "electronic_permittivity": 3.76, "refractive_index_at_589_nm": 1.98, "abbe_number": 31, "onset_of_direct_absorption_at_1_per_μm_eV": 3.56, "onset_above_band_gap_eV": 0.67, "onset_of_direct_absorption_at_10_per_μm_eV": 5.39, "direct_absorption_at_589_nm_per_μm": 0, "efficiency_of_an_ideal_solar_cell_0.5_μm_thick_by_direct_absorption_percent": 0.9}, "structure": {"cell": {"a": 8.221}, "sites": [["Ba", "4a", 0, 0, 0], ["Sr", "4b", 0.5, 0.5, 0.5], ["In", "4c", 0.25, 0.25, 0.25], ["Sb", "4d", 0.75, 0.75, 0.75], ["O", "24g", 0.5095, 0.25, 0.25]], "relaxed_in": "r²SCAN", "starting_structure": "a calculated one from the Materials Project"}, "ground_state": {"method": "r²SCAN", "program": "dft", "energy_above_hull_meV_per_atom": 24, "magnetic_order": "none"}, "notes_on_the_results": {"notes": ["Every transition is moved up by 0.96 eV, which makes the least direct gap 2.89 eV, as in HSE06. That is also its band gap.", "The transition across r²SCAN's least direct gap, at Γ, is forbidden or nearly so: its Kane energy 2|p|²/m is under 0.01 eV. The first transition at that point whose mean Kane energy is 1 eV or more lies 0.65 eV higher.", "Direct absorption that is under 1 per μm, but can still matter in a thick piece, begins at the least direct gap of 2.89 eV.", "Up to 10 eV, the mean ε₂, smoothed, has a peak of 5.7 at 9.0 eV.", "Sunlight (AM1.5G) offers 2.5 mA/cm² above the band gap of 2.89 eV, of which a film 500 nm thick on a mirror, with no reflection at its front, absorbs 0.4. With only the radiative loss of a perfect absorber with that gap, a film's efficiency would be 0.9%."]}, "run_times": {"this_property": ["HSE06 single point (10 atoms, 4×4×4 k-mesh): 33 s on 16 vCPUs (Intel Xeon).", "r²SCAN single point with independent-particle optics, 2 runs (10 atoms, 5×5×5 k-mesh): 8 s (1 k-point for the optics, 25 empty bands) and 61 s (41 empty bands) on 4 vCPUs (AMD EPYC).", "Together these used 13 vCPU-minutes."]}}